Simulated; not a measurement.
{"formula": "NiPdAuZn", "space_group": "F-43m", "property": "Bader charges", "method": {"name": "r²SCAN, with Bader's analysis of the density", "program": "our DFT code", "known_error": "In our tests on over 100 crystals, our DFT code's and VASP's mean charges of an element differed by 0.01 e in the median, and by about 0.3 e at most, in perchlorates, where our DFT code's match a calculation with all the electrons."}, "notes": ["A Bader charge is not an oxidation state: in a salt it's usually smaller, and in an alloy it also counts how the atoms share the space.", "Our own script averages the atoms' charges, and gives any maximum of the density on a bond between two like atoms of a non-metal or metalloid to those atoms.", "Electrons between the atoms, as in an electride, count as an atom's unless the density has a maximum there.", "The values leave out spin–orbit coupling."], "caution": "The crystal's structure or ground state is in some doubt; see the notes after the results.", "values": {"mean_charges_e": {"Ni": 0.25, "Pd": -0.3, "Au": -0.55, "Zn": 0.6}, "mean_basin_volumes_Å3": {"Ni": 11.1, "Pd": 15.9, "Au": 18.3, "Zn": 10.6}}, "structure": {"cell": {"a": 6.067}, "sites": [["Ni", "4a", 0, 0, 0], ["Pd", "4c", 0.25, 0.25, 0.25], ["Au", "4d", 0.75, 0.75, 0.75], ["Zn", "4b", 0.5, 0.5, 0.5]], "relaxed_in": "r²SCAN", "starting_structure": "a calculated one from the Alexandria database"}, "ground_state": {"method": "r²SCAN", "program": "our DFT code", "energy_above_hull_meV_per_atom": 116, "magnetic_order": "antiferromagnetic", "kind_of_order_is_decided_in_this_method": false}, "notes_on_the_results": {"notes": ["The remaining notes are on the crystal's structure and ground state.", "The magnetic order is undecided, since the lowest states are too close to rank with confidence. DFT often gives a metal weak moments that the real one lacks, so this one's may not be real."]}, "run_times": {"this_property": ["Our DFT code, r²SCAN single point with Bader charges (8 atoms, 2,048 k-points, spin-polarised): 62 s on 16 vCPUs (AMD EPYC)."]}}